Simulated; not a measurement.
{"formula": "CaAl2", "space_group": "Fd-3m", "property": "relaxed structure and ground state", "method": {"name": "optB86b-vdW", "program": "VASP 6.6.1", "in_general": "The crystal is relaxed with density functional theory in VASP, a plane-wave PAW code, using optB86b-vdW, a nonlocal van der Waals functional, with spin. DFT starts from a learned potential's guess (PET-MAD or PET-OMat) where that lies near the starting structure, and from the starting structure too where the guess goes far. A few collinear magnetic orders are tried wherever a moment survives, and the relaxation keeps the starting symmetry unless such an order lowers it. All this is at 0 K, for perfectly ordered crystals, without zero-point energy, spin–orbit coupling or a Hubbard U. VASP gives the energies, forces and stresses, and our own optimiser moves the atoms and the cell, with the stress corrected for the finite cutoff."}, "structure": {"origin_choice": 2, "cell": {"a": 7.96}, "sites": [["Ca", "8a", 0.125, 0.125, 0.125], ["Al", "16d", 0.5, 0.5, 0.5]], "relaxed_in": "optB86b-vdW", "starting_structure": "a measured one from the Crystallography Open Database", "before_relaxation": {"space_group": "Fd-3m", "origin_choice": 2, "cell": {"a": 8.02}, "sites": [["Ca", "8a", 0.125, 0.125, 0.125], ["Al", "16d", 0.5, 0.5, 0.5]]}}, "values": {"volume_Å3_per_atom": 21.01, "density_g_per_cm3": 2.48, "formation_energy_eV_per_atom": -0.376, "band_gap_eV": 0.0, "magnetic_order": "none"}, "measured": ["Measured at an unlisted temperature: a = 8.020 Å (Zeitschrift für Kristallographie 100, 540, 1939; COD 1010450). Cells that old were often given in kX units, and so may be 0.2% too short. The relaxed volume is 2.2% smaller."], "notes_on_the_results": {"notes": ["Relaxed CaAl₂: space group Fd-3m, 6 atoms in the primitive cell, 21.01 Å³ per atom, 2.48 g/cm³", "Neighbours: Ca has 12 Al at 3.30 Å and 4 Ca at 3.45 Å. Al has 6 Al at 2.81 Å and 6 Ca at 3.30 Å [icosahedron].", "Formation energy: −0.376 eV per atom, from fcc Ca (space group Fm-3m) and fcc Al (space group Fm-3m).", "Magnetism: no moments survive from a start with parallel spins.", "Band gap (optB86b-vdW): none, so it is a metal. The density of states at the Fermi level, averaged over about 0.1 eV, is 0.47 per eV per atom."]}, "run_times": {"this_calculation": ["VASP, optB86b-vdW single point, 2 runs (6 atoms): 24 s (7×7×7 k-mesh) and 25 s (4×4×4 k-mesh, spin-polarised, light settings) on 16 vCPUs.", "The learned potential PET-OMat, finite-difference Hessian to precondition DFT's relaxation (6 atoms): 8 s on 4 vCPUs (AMD EPYC).", "VASP, optB86b-vdW relaxation (6 atoms, 6×6×6 k-mesh, 3 steps): 53 s on 16 vCPUs (Intel Xeon).", "VASP, optB86b-vdW single point with band energies (6 atoms, 7×7×7 k-mesh, bands at 45 k-points): 30 s on 16 vCPUs (AMD EPYC).", "Together these used 36 vCPU-minutes."]}}